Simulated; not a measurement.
{"formula": "Y2Br5", "space_group": "P2_1/m", "property": "refractive index and optical absorption", "method": {"name": "r²SCAN+rVV10 by independent particles, moved to HSE06's gap, without excitons, local fields, phonons or spin–orbit coupling", "program": "dft", "known_error": "We have no test on magnets, and in our tests on 54 other crystals with direct gaps over 1.2 eV, it missed the refractive index measured below the gap by 3% on average."}, "notes": ["In a magnet one shift for all transitions is crude, and those within an ion's own shell, which colour many such crystals, are missing. Local fields would lower the index and the absorption most for light polarised perpendicular to its layers. In our tests on four layered semiconductors, that index less the one within the layers was 0.2 to 0.6 too high, so a large birefringence may be half the real one, and a small one many times too small or of the wrong sign.", "The onsets share the error of HSE06's gap. We have no test on such magnets, and in our tests on 44 magnetic insulators of 3d metals HSE06 missed the measured gap by 0.7 eV on average.", "The remaining notes are on the crystal's structure and ground state.", "r²SCAN+rVV10 can choose the wrong magnetic order, or give one to a crystal that really has none."], "caution": "The crystal's structure or ground state is in some doubt; see the notes after the results.", "values": {"refractive_index_at_long_wavelengths": 2.31, "electronic_permittivity": 5.34, "refractive_index_at_589_nm": 2.18, "refractive_index_at_589_nm_by_polarisation": {"at 31° from a": 1.96, "along b": 2.22, "at 32° from c": 2.36}, "birefringence_at_long_wavelengths": 0.339, "birefringence_at_589_nm": 0.403, "abbe_number": null, "onset_of_direct_absorption_at_1_per_μm_eV": 1.15, "onset_above_band_gap_eV": 0.14, "onset_of_direct_absorption_at_10_per_μm_eV": 1.92, "direct_absorption_at_589_nm_per_μm": 3.8, "efficiency_of_an_ideal_solar_cell_0.5_μm_thick_by_direct_absorption_percent": 27.3}, "structure": {"cell": {"a": 7.918, "b": 3.941, "c": 13.07, "beta": 90.82}, "sites": [["Y", "2e", 0.0848, 0.25, 0.1588], ["Y", "2e", 0.5959, 0.25, 0.6553], ["Br", "2e", 0.1475, 0.25, 0.7784], ["Br", "2e", 0.146, 0.25, 0.3813], ["Br", "2e", 0.4502, 0.25, 0.1845], ["Br", "2e", 0.6409, 0.25, 0.4258], ["Br", "2e", 0.8105, 0.25, 0.9888]], "relaxed_in": "r²SCAN+rVV10", "starting_structure": "a calculated one, made by putting other elements into a structure from the Materials Project or the Crystallography Open Database and relaxing it with the learned potential PET-OMat"}, "ground_state": {"method": "r²SCAN+rVV10", "program": "dft", "energy_above_hull_meV_per_atom": 0, "magnetic_order": "antiferromagnetic", "kind_of_order_is_decided_in_this_method": false}, "notes_on_the_results": {"notes": ["Every transition is moved up by 0.34 eV, which makes the least direct gap 1.15 eV, as in HSE06. The band gap in HSE06 is 1.01 eV, and without phonons nothing is absorbed between the two.", "The transition across r²SCAN+rVV10's least direct gap is weak: its Kane energy 2|p|²/m is 0.11 eV, as a mean over polarisations. No transition at that point up to 3.0 eV higher has a mean Kane energy of 1 eV.", "The polarisations' onsets lie close together: their spread, from where one reaches 1 per μm to where all do, is 0.07 eV.", "Up to 8 eV, the mean ε₂, smoothed by 0.1 eV, has peaks of 2.3 at 1.7 eV, 2.9 at 2.7 eV and 7.7 at 7.3 eV.", "Light of 589 nm lies above the direct gap, so the index there is the real part of a complex one, which we haven't tested and which can change fast with the wavelength. The mean index doesn't rise from 656 nm to 486, where it is 2.39 and 2.17, so it has no Abbe number.", "Sunlight (AM1.5G) offers 47.5 mA/cm² above the band gap of 1.01 eV, of which a film 500 nm thick on a mirror, with no reflection at its front, absorbs 41.2 by direct transitions. With only the radiative loss of a perfect absorber with that gap, a film's efficiency would be 27.3%.", "The remaining notes are on the crystal's structure and ground state.", "The magnetic order is undecided, since the lowest states are too close to rank with confidence.", "The gap depends on the order: in r²SCAN+rVV10 and on the same k-points, another state, with a net moment of 1.0 μB per formula unit, has a gap that is 0.21 eV narrower.", "Where a spin is spread over several atoms, as here, the gap in r²SCAN+rVV10 was typically about half of HSE06's in our tests."]}, "run_times": {"this_property": ["HSE06 single point with band energies (28 atoms, 10 k-points, bands at 9 k-points, spin-polarised): 77 s on 32 vCPUs (Intel Xeon).", "r²SCAN+rVV10 single point with independent-particle optics (28 atoms, 56 k-points, 28-point k-mesh for the optics, 297 bands, k·p interpolation between the k-points, spin-polarised): 3.7 min on 16 vCPUs (Intel Xeon).", "r²SCAN+rVV10 single point with independent-particle optics (28 atoms, 56 k-points, 1 k-point for the optics, 84 empty bands, spin-polarised): 2.3 min on 16 vCPUs (Intel Xeon).", "Together these used 2.3 vCPU-hours."]}}